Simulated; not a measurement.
{"formula": "RhPt6Cu5", "space_group": "Immm", "property": "relaxed structure and formation energy", "method": {"name": "r²SCAN", "program": "our DFT code", "known_error": "On alloys and other crystals with few anions or none in our tests, it missed measured formation enthalpies by 0.05 eV per atom and volumes by 1.5% on average. Its competing phases and elements may have used any of our builds. Put on one zero, their energies agreed within 0.13 meV per atom in nine of ten, but about one magnetic run in fifty ended in another state."}, "notes": ["A learned potential took the relaxation's first steps, and DFT finished it. No distortion of lower symmetry was looked for, except any that an order of spins or orbitals brings, so the crystal may be unstable against one.", "The values with spin–orbit coupling rest on a further run, with no atom moved. All the others leave it out. In our tests on six compounds, our DFT code and VASP differed by 0.01 eV per atom on average in the coupling's effect on the formation energy.", "The hull is built from a list of measured and predicted phases of these elements, in the same method. Most of those were relaxed by a learned potential and then loosely by DFT, which in a few left the potential's cell as it was.", "In our tests the cohesive energies of 22 transition metals missed by 0.4 eV per atom on average, and a compound carries its elements' errors in proportion.", "The states at the Fermi level are averaged over about 0.1 eV.", "A label such as Pt1 counts that element's sites, in the structure's order.", "The formation energy is relative to fcc Rh, fcc Pt and fcc Cu.", "Our list of phases has no other structure of this formula, so none was compared.", "This is the lowest state found from 11 collinear starts."], "structure": {"cell": {"a": 3.851, "b": 7.347, "c": 11.606}, "sites": [["Rh", "2a", 0, 0, 0], ["Pt", "4h", 0, 0.2451, 0.5], ["Pt", "8l", 0, 0.2527, 0.1676], ["Cu", "2d", 0.5, 0, 0.5], ["Cu", "4i", 0, 0, 0.3321], ["Cu", "4j", 0.5, 0, 0.1664]], "relaxed_in": "r²SCAN", "before_relaxation": {"source": "a calculated one from the Alexandria database", "space_group": "Immm", "cell": {"a": 3.89, "b": 7.457, "c": 11.687}, "sites": [["Rh", "2a", 0, 0, 0], ["Pt", "4h", 0, 0.2454, 0.5], ["Pt", "8l", 0, 0.2529, 0.1677], ["Cu", "2d", 0.5, 0, 0.5], ["Cu", "4i", 0, 0, 0.3321], ["Cu", "4j", 0.5, 0, 0.166]]}}, "values": {"formation_energy_eV_per_atom": -0.127, "energy_above_hull_meV_per_atom": 36, "cohesive_energy_eV_per_atom": 5.04, "band_gap_eV": 0.0, "states_at_fermi_level_per_eV_per_atom": 0.89, "unenhanced_sommerfeld_coefficient_mJ_per_K2_per_mol_of_atoms": 2.1, "density_g_per_cm3": 16.09, "volume_Å3_per_atom": 13.68, "magnetic_order": "none", "formation_energy_with_spin_orbit_eV_per_atom": -0.116, "band_gap_with_spin_orbit_eV": 0.0, "states_at_fermi_level_with_spin_orbit_per_eV_per_atom": 0.92, "dimensions_of_bonding": 3, "is_polar": false, "nearest_neighbours_Å": {"Pt–Cu": 2.64, "Rh–Pt": 2.69}, "neighbours": {"Rh": "8 Pt at 2.69 Å and 4 Cu at 2.73 Å [cuboctahedron]", "Pt1": "6 Cu (2 at 2.64, 2 at 2.65 and 2 at 2.69 Å), 2 Rh at 2.69 Å and 4 Pt at 2.74 Å [cuboctahedron]", "Pt2": "7 Cu (3 at 2.65, 2 at 2.66 and 2 at 2.67 Å), 1 Rh at 2.69 Å and 4 Pt (2 at 2.71 and 2 at 2.74 Å) [cuboctahedron]", "Cu1": "8 Pt (4 at 2.64 and 4 at 2.66 Å) and 4 Cu at 2.74 Å [cuboctahedron]", "Cu2": "8 Pt (6 at 2.65 and 2 at 2.66 Å) and 4 Cu (2 at 2.72 and 2 at 2.74 Å) [cuboctahedron]", "Cu3": "8 Pt (2 at 2.65, 4 at 2.67 and 2 at 2.69 Å), 2 Cu at 2.72 Å and 2 Rh at 2.73 Å [cuboctahedron]"}, "shortest_distances_of_other_pairs_Å": {"Rh–Rh": 3.85}, "lowest_mixture_of_other_formulas": [{"formula": "PtCu", "space_group": "R-3m", "share_of_atoms": 0.667, "formation_energy_eV_per_atom": -0.184, "structure_is_from": "the Materials Project"}, {"formula": "RhPt2Cu", "space_group": "Cmmm", "share_of_atoms": 0.333, "formation_energy_eV_per_atom": -0.12, "structure_is_from": "Alexandria"}], "energy_above_that_mixture_meV_per_atom": 36}, "run_times": {"relaxation_and_ground_state": ["The learned potential PET-MAD, first guess at the structure, which DFT may not use (12 atoms): 9 s on 4 vCPUs (Intel Xeon).", "Our DFT code, r²SCAN single point, 15 runs (12 atoms): from 23 s (189 k-points, light settings) to 1.7 min (189 k-points, spin-polarised, light settings) on 4 vCPUs (Intel Xeon), summing to 14 min.", "Our DFT code, r²SCAN single point, 6 runs (spin-polarised): from 21 s (12 atoms, 540 k-points) to 79 s (24 atoms, 144 k-points, light settings) on 16 vCPUs, summing to 5.0 min.", "Our DFT code, r²SCAN relaxation, 3 runs (12 atoms): from 14 s to 22 s (both of those: 288 k-points, spin-polarised, 5 steps) on 16 vCPUs, summing to 57 s.", "Our DFT code, r²SCAN single point with band energies (12 atoms, 300 k-points, bands at 233 k-points): 36 s on 16 vCPUs (Intel Xeon).", "Our DFT code, r²SCAN single point with density of states (12 atoms, 135 k-points, 1,080-point k-mesh for the density of states): 17 s on 16 vCPUs (Intel Xeon).", "Our DFT code, r²SCAN+SOC single point with density of states (12 atoms, 135 k-points, 1,080-point k-mesh for the density of states): 1.7 min on 16 vCPUs (Intel Xeon).", "Together these used 3.2 vCPU-hours."]}}